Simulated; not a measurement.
{"title": "Selective deposition: MoCl₅ [molybdenum pentachloride] on a layer of the inhibitor EtI [iodoethane] on bare Mo(110)", "layer": {"each_molecule_binds_by": "EtI → C₂H₅* + I*", "molecules_in_the_full_cell": 4, "molecules_per_nm2": 2.6, "note": "The layer is taken as given here, whether or not it would form and last at a process's temperature."}, "notation": "A star marks what is bound to the surface, and an inhibitor's group is written as its formula in square brackets.", "series": [{"series": "Selective deposition: MoCl₅ [molybdenum pentachloride] on a layer of EtI [iodoethane] on each surface", "what_changes": "the surface"}, {"series": "Selective deposition: each precursor on a layer of EtI [iodoethane] on bare Mo(110)", "what_changes": "the precursor"}, {"series": "Selective deposition: MoCl₅ [molybdenum pentachloride] on a layer of each inhibitor on bare Mo(110)", "what_changes": "the inhibitor"}], "method": {"slab": "The slab was cut from the bulk crystal, with 4 atomic layers. The lowest 2 are held at the bulk's places. Its pattern was then repeated in a wider cell. Learned potentials proposed the layer's packing. For this record DFT relaxed all but the 44 held atoms of the slab's 120 (Mo₈₈C₈H₂₀I₄), in a periodic cell of 12.96 by 13.34 Å at 117° (1.54 nm²) that is 27.5 Å high. Those atoms and that height are the full layer's.", "dft": "Plane-wave PAW DFT, with a cutoff of 510 eV (around which the plane waves fade out), a 2×2 mesh of k-points shifted from Γ by 0.5 and 0.5 of a step, Gaussian smearing of 0.2 eV and a dipole correction. Each gas is one molecule in a box, at the same cutoff. Structures were converged on r²SCAN+rVV10's own forces, to 0.05 eV/Å, or at worst 0.1, unless a doubt says otherwise, by our optimiser, in which a learned potential only chooses the next point. Each energy is then a single point with a search for lower electronic states, magnetic ones included. The values in optB88-vdW and rev-vdW-DF2 are such single points on r²SCAN+rVV10's structures, and not those methods' own minima or saddles.", "search": "The structures were proposed by the potential PET-MAD (PET-MAD-S 1.6, learned from r²SCAN without spin), with D3(BJ) added. For binding, the whole precursor was dropped on the layer from up to 32 starts, and the lowest were briefly annealed with the layer. A reaction's own start counts as bound too, unless the potential's way in to it has a hump that would hinder it. A lower start behind such a hump is noted, or listed as a reaction if it binds by over 1.8 eV. Each search's energies count from the lowest, in DFT, of a few forms of the layer alone, among them any lower one that it had itself made. These reactions were searched, unless a note says otherwise: the sort that is fastest on the clean face and up to two others, at the roomiest places that the layer leaves, and the likeliest of a few sorts of attack on the inhibitor. For each, the precursor was lowered into the layer from up to 32 starts, held with its bonds half made, and annealed. The lowest structures were climbed to saddles, or scanned along those bonds. Where the top was low, the precursor was also drawn back out by stages, to look for a higher point on its way in. DFT then converged the best path's top and its products, but didn't follow the path between them. A saddle has a negative curvature in DFT along the reacting bonds, and may have soft unstable motions besides. Where none was reached, the top is a structure that springs held, without the springs' energy, which can lie above or below the true saddle. Where the way in has a top too, the values are for the one whose free energy at 500 K is estimated to be higher, and each rate takes whichever is higher by its own method and temperature. A second learned potential also annealed some of the best structures, and its structure is used where DFT found that clearly lower. A lower pose or path, or another reaction altogether, may exist.", "states": "All of these are r²SCAN+rVV10's, unless a key names another method. An atom's number is its place in the cell, and a bonded neighbour is any atom within about 1.3 times the sum of the covalent radii, which at a saddle can be a mere contact. Energies count from the surface before the step, with any arriving gas far away. Atoms' moments are Hirshfeld's. The dipole is the whole cell's, and is positive where its positive end is on top. The room above a site is the mean distance to the inhibitors' nearest heavy atom from points 1.5, 3 and 4.5 Å above it, each counted up to 6 Å. Positions are those of the precursor and the atoms that hold it, with the vacuum along +z.", "rates": "Rates are by transition-state theory, from each named method's energies on r²SCAN+rVV10's structures, with a value for each temperature. The spread is the range of the methods' logarithms. rev-vdW-DF2 and optB88-vdW are close kin, so their agreement shows little. Gases are ideal, with their translation, rigid rotation, symmetry number and spin. Vibrations from the clean face are r²SCAN+rVV10's harmonic ones for the same sort of state without the inhibitor, so they leave out any entropy that crowding takes. Estimated vibrations come from a rule of ours, which turns a gas's rigid motions into soft vibrations and is fitted to calculated ones, so their prefactors are only typical ones. On 919 calculated states, most of them outside that fit, it misses the free energy's thermal part by 12% on average (about 13-fold in a rate at 280 °C), and by far more with bulky ligands, so it's shifted to match a like calculated state where there is one. Every site is taken to cover 0.2 nm², to match the calculated one, to ignore its neighbours and to trap each molecule that strikes it while it's empty. Desorption follows from that by detailed balance. “At once” marks a constant over kT/h, about 10¹³ s⁻¹, where this theory fails and no spread is given. A reaction's rate is how fast an unreacted site is converted for good, if that were its only reaction. A product can fall back until its by-product leaves, or until a further step uses it up, which is assumed to take a second. Only the time that a site spends unreacted is counted, so a rate can exceed that step's. A reaction with no barrier, whose product lies below the bound molecule, is taken straight from the gas, with no wait as that molecule, so its rate is an upper limit. The rate includes the wait for a molecule, so it can't exceed the collisions, and methods that all reach that limit may still differ on the barrier. Tunnelling, other conformers and a weakly bound molecule's free gliding are left out, so the spread isn't the whole error. These are single steps on an ideal face, and not rates of growth."}, "known_errors": ["This method's transition states missed our check against measurements: r²SCAN+rVV10 put 18 of 19, mostly of small molecules on silicon and metals, lower against the gas than experiments do, and was off by 0.38 eV on average (76% of their mean size, or 3.7 decades in a rate at 250 °C), and rev-vdW-DF2 by 0.30 eV (59%). A second check judged r²SCAN+rVV10's mean errors by pass marks that we fixed beforehand. Its measurements are mostly of small molecules, and its desorptions mostly of weakly bound ones, near 200 K. The 55 free-energy barriers to desorption from metals were 22% off, mostly too high, which passes, but is no better than guessing one value for all (rev-vdW-DF2 was 30% off, mostly too low, and misses). Without Au and Ag r²SCAN+rVV10's error is 32%, which would miss. The 31 on bare oxides and graphite were 18% off, which passes (rev-vdW-DF2 was 29% off, and misses). The 20 prefactors of desorption were 1.5 decades off, mostly too high, which only just passes, but is no better than guessing one value for all. The 16 free-energy barriers to a first reaction on metals were 26% off, mostly too low, which misses (rev-vdW-DF2 was 26% off, mostly too low, and misses). The 14 free-energy barriers to a layer's decomposition on metals were 51% off, mostly too high, which misses, and is no better than guessing one value for all (rev-vdW-DF2 was 50% off, and misses). The worst was four times too high, in a perfect layer that left its fragments no free site, and 3 more layers gave no value. The 10 chances that a precursor reacts at a collision were 4.2 decades off, too high in 8, which misses, and is no better than guessing one value for all (rev-vdW-DF2 was 4.0 decades off, too high in 8, and misses). About half of those references are our estimates from the dose that saturates a face, whereas the calculation is for its best site. The 12 chances that H₂ or CH₄ reacts at a collision with a metal were 1.6 decades off, too high in 12, which passes (rev-vdW-DF2 was 1.0 decades off, too high in 10, and passes). The 43 full layers' densities were 27% off, which misses. On metals the outcome was right for 42 of 43 molecules that react on heating, and 18 of 27 that leave whole, which misses. Another 5 of its slowest cases hadn't ended. No rate was checked for a precursor of Mo, Ru or Hf, on a native oxide, or for any precursor on a layer.", "The layer is one packing in a small periodic cell, on an ideal slab, and a missing molecule repeats in every cell. A real layer has a range of gaps, and boundaries and dirt, and can spread aside to make room. A co-reactant can also change it, as by hydrolysing a silane's remaining ligands. So these numbers don't say whether a real film grows. No barrier in a layer has been checked against a measurement.", "Forty cases on layers were searched again, from another seed and with twice the effort. In r²SCAN+rVV10, 76 bound states moved by 0.06 eV on average (5% of the binding), and three were lower by 0.2 to 0.9 eV. 126 reactions' tops moved by 0.15 eV (13% of their mean distance from the gas's level): 12 were lower by 0.2 to 1.3 eV, and 14 higher by 0.2 to 1.0. So the fastest rate at 250 °C moved over a hundredfold on 17 of 75 faces. Both searches share their potentials and their rules for sites, and can miss the same path.", "Outside the rates, energies are electronic ones, extrapolated to no smearing, with no zero-point, thermal or entropy terms and no spin–orbit coupling. They hold for this slab and coverage, and the slab's size wasn't varied for this case.", "These are calculated steps on ideal slabs, and no forecast of whether or where a film grows, even where the methods agree. A rule that we built on such steps called 22 of 50 published cases of selective deposition rightly (44%), where always saying “no selectivity” gets 25."], "on_the_full_layer": {"the_layer_alone": {"room_above_the_roomiest_site_Å": 2.4, "work_function_eV": 3.45, "dipole_e_Å": 1.18}, "binding": {"doubts": ["Some of these results are doubtful; see the notes after them."], "value": {"quantity": "adsorption energy of the whole precursor, which is negative where it binds", "eV": {"r²SCAN+rVV10": -4.15, "optB88-vdW": -3.98, "rev-vdW-DF2": -3.84}, "agreement": "The slab's 3 methods with dispersion agree on the sign, and span 0.31 eV, or 7% of r²SCAN+rVV10's value."}, "held_by": "bonding of its Mo to the face's Mo and bonding of its Cl to the face's Mo", "shortest_distances_Å": {"its Cl to the face's Mo": 2.45, "its Mo to the face's Mo": 2.67}, "height_of_its_Mo_above_the_undisturbed_layer's_highest_heavy_atom_Å": -0.5, "bader_charge_of_the_bound_molecule_e": -1.79, "notes_on_the_results": {"doubts": ["The search moved inhibitors by up to 4.1 Å across the face, and the energies include that. No barrier to those moves was calculated, so the layer may block more than this shows."]}}, "reactions": [{"sort": "scission of its Mo–Cl bond", "equation": "MoCl₅ → MoCl₄* + Cl*", "outcome": "Its products didn't keep their bonds as DFT relaxed them."}, {"sort": "the reaction of a pose as DFT relaxed it", "equation": "MoCl₅ → its products* (Mo–Cl parted)", "outcome": "A pose that the learned potential had reached from the gas, with springs keeping the precursor whole, reacted as DFT relaxed it. No barrier before that pose was searched for.", "doubts": ["Some of these results are doubtful; see the notes after them."], "values": [{"quantity": "reaction energy with all the products on the surface, from the layer and the gas apart", "eV": {"r²SCAN+rVV10": -2.36, "optB88-vdW": -2.06, "rev-vdW-DF2": -1.86}, "agreement": "The slab's 3 methods with dispersion agree on the sign, and span 0.50 eV, or 21% of r²SCAN+rVV10's value."}], "states": [{"state": "the products on the surface", "energy_eV": -2.36, "height_of_its_Mo_above_the_undisturbed_layer's_highest_heavy_atom_Å": 3.0, "bonded_neighbours_Å": {"Mo121": "Cl123 2.25, Cl122 2.27, Cl126 2.28, Cl125 2.29"}, "bader_charges_e": {"Mo121": 1.76}, "moments_muB": {"cell": 2.38, "Mo121": 1.87}, "work_function_eV": 4.51, "dipole_e_Å": 0.28}], "positions_Å": {"the products on the surface": "Mo75 5.74 3.84 12.55; Mo76 5.31 1.07 12.70; Mo80 3.03 3.25 12.70; Mo121 4.82 2.89 18.27; Cl122 3.66 1.04 17.67; Cl123 4.58 3.32 20.47; Cl124 4.75 2.78 14.54; Cl125 4.15 4.89 17.40; Cl126 6.96 2.25 17.82"}, "notes_on_the_results": {"doubts": ["Its product has a MoCl₄ with no bond to the face or the layer. Whether that would stay wasn't calculated."]}}], "not_searched": ["No further reaction was searched, since in the learned potential the precursor reacts freely with the face itself."], "note_on_the_rates": "The bound precursor hardly leaves at these temperatures, so its metal is taken up however slowly it then reacts.", "rates": {"celsius": [250, 400, 550], "gas_pressure_Pa": 10, "log10_collisions_with_a_site_per_second": [4.1, 4.1, 4.0], "the_whole_molecule": {"vibrations": "estimated", "entropy_of_adsorption_J_per_mol_K_at_400_C_and_1_bar": -195, "desorption": {"log10_prefactor_per_second_at_400_C": 18.1, "arrhenius_activation_energy_eV_at_400_C": {"r²SCAN+rVV10": 4.01, "rev-vdW-DF2": 3.7, "optB88-vdW": 3.84}, "log10_rate_constant_per_second": {"r²SCAN+rVV10": [-20.6, -11.9, -6.5], "rev-vdW-DF2": [-17.6, -9.6, -4.6], "optB88-vdW": [-19.0, -10.7, -5.5], "spread": [3.0, 2.3, 1.9]}}, "log10_share_of_sites_taken_if_it_did_not_react": {"r²SCAN+rVV10": [0.0, 0.0, 0.0], "rev-vdW-DF2": [0.0, 0.0, 0.0], "optB88-vdW": [0.0, 0.0, 0.0], "spread": [0.0, 0.0, 0.0]}}, "reactions": [{"equation": "MoCl₅ → its products* (Mo–Cl parted)", "note": "No barrier was found on the path to its product. By r²SCAN+rVV10 at 250 °C its product mostly falls back, so its rate rests on the assumed further step, and would be higher if that is quicker.", "vibrations": "estimated", "log10_rate_of_first_reaching_its_product_per_site_per_second": {"r²SCAN+rVV10": [-4.2, -0.2, 2.3], "rev-vdW-DF2": [-6.0, -1.6, 1.2], "optB88-vdW": [-5.5, -1.3, 1.4], "spread": [1.8, 1.4, 1.1]}, "log10_rate_per_site_per_second": {"r²SCAN+rVV10": [-17.2, -13.4, -11.0], "rev-vdW-DF2": [-19.0, -14.8, -12.1], "optB88-vdW": [-18.5, -14.4, -11.8], "spread": [1.8, 1.4, 1.1]}}]}}, "on_the_layer_with_one_molecule_missing": {"the_layer_alone": {"room_above_the_roomiest_site_Å": 4.3, "work_function_eV": 3.54, "dipole_e_Å": 1.12}, "binding": {"doubts": ["Some of these results are doubtful; see the notes after them."], "value": {"quantity": "adsorption energy of the whole precursor, which is negative where it binds", "eV": {"r²SCAN+rVV10": -5.13, "optB88-vdW": -4.62, "rev-vdW-DF2": -4.65}, "agreement": "The slab's 3 methods with dispersion agree on the sign, and span 0.51 eV, or 10% of r²SCAN+rVV10's value."}, "held_by": "bonding of its Mo to the face's Mo and bonding of its Cl to the face's Mo", "shortest_distances_Å": {"its Cl to the face's Mo": 2.43, "its Mo to the face's Mo": 2.63}, "height_of_its_Mo_above_the_undisturbed_layer's_highest_heavy_atom_Å": -0.4, "bader_charge_of_the_bound_molecule_e": -1.87, "notes_on_the_results": {"doubts": ["The search moved inhibitors by up to 3.0 Å across the face, and the energies include that. No barrier to those moves was calculated, so the layer may block more than this shows."]}}, "reactions": [{"sort": "scission of its Mo–Cl bond", "equation": "MoCl₅ → MoCl₄* + Cl*", "outcome": "No barrier to the change of bonds was calculated, since in the learned potential this path's top lay over 0.4 eV under the gas, and the precursor didn't stay whole at its start.", "doubts": ["Some of these results are doubtful; see the notes after them."], "values": [{"quantity": "reaction energy with all the products on the surface, from the layer and the gas apart", "eV": {"r²SCAN+rVV10": -5.99, "optB88-vdW": -5.46, "rev-vdW-DF2": -5.52}, "agreement": "The slab's 3 methods with dispersion agree on the sign, and span 0.53 eV, or 9% of r²SCAN+rVV10's value."}], "notes": ["In optB88-vdW the atoms' moments differ much from r²SCAN+rVV10's in the products on the surface.", "In rev-vdW-DF2 the atoms' moments differ much from r²SCAN+rVV10's in the products on the surface."], "states": [{"state": "the products on the surface", "energy_eV": -5.99, "lengths_Å": {"Mo113–Cl115": 3.33, "Mo113–Mo81": 2.66, "Cl115–Mo82": 2.48}, "height_of_its_Mo_above_the_undisturbed_layer's_highest_heavy_atom_Å": -0.4, "bonded_neighbours_Å": {"Mo81": "Cl115 2.53, 11 Mo at 2.65 to 3.23", "Mo82": "Cl115 2.48, 10 Mo at 2.63 to 3.13", "Mo113": "Cl114 2.37, Cl118 2.44, Cl116 2.44, Cl117 2.50, Mo80 2.54, Mo81 2.66, Mo76 3.23, Mo85 3.39", "Cl115": "Mo82 2.48, Mo81 2.53, Mo86 2.65"}, "bader_charges_e": {"Mo81": 0.22, "Mo82": 0.15, "Mo113": 1.03, "Cl115": -0.63}, "moments_muB": {"cell": 0.65, "Mo81": -0.08, "Mo82": 0.01, "Mo113": 0.75, "Cl115": 0.0}, "work_function_eV": 4.19, "dipole_e_Å": 0.55}], "positions_Å": {"the products on the surface": "Mo70 3.44 5.96 12.62; Mo75 5.76 3.78 12.57; Mo76 5.30 1.11 12.82; Mo80 2.99 3.33 12.54; Mo81 2.70 0.59 12.74; Mo82 2.31 -2.14 12.57; Mo85 0.40 2.69 12.72; Mo86 -0.01 -0.08 12.66; Mo113 3.02 2.21 14.82; Cl114 3.36 0.97 16.81; Cl115 1.67 -0.82 14.57; Cl116 2.99 4.65 14.80; Cl117 5.47 2.65 14.85; Cl118 0.63 2.49 15.23"}, "notes_on_the_results": {"doubts": ["The search moved inhibitors by up to 4.8 Å across the face, and the energies include that. No barrier to those moves was calculated, so the layer may block more than this shows."]}}, {"sort": "the reaction of a pose as DFT relaxed it", "equation": "MoCl₅ → its products* (Mo–Cl parted)", "outcome": "A pose that the learned potential had reached from the gas, with springs keeping the precursor whole, reacted as DFT relaxed it. No barrier before that pose was searched for.", "values": [{"quantity": "reaction energy with all the products on the surface, from the layer and the gas apart", "eV": {"r²SCAN+rVV10": -4.75, "optB88-vdW": -4.22, "rev-vdW-DF2": -4.33}, "agreement": "The slab's 3 methods with dispersion agree on the sign, and span 0.53 eV, or 11% of r²SCAN+rVV10's value."}], "states": [{"state": "the products on the surface", "energy_eV": -4.75, "height_of_its_Mo_above_the_undisturbed_layer's_highest_heavy_atom_Å": -0.4, "bonded_neighbours_Å": {"Mo113": "Cl114 2.37, Cl115 2.38, Cl118 2.39, Cl116 2.62, Mo78 2.62, Mo82 2.68, Mo83 3.02, Mo77 3.09"}, "bader_charges_e": {"Mo113": 0.98}, "moments_muB": {"cell": 0.21, "Mo113": 0.23}, "work_function_eV": 4.33, "dipole_e_Å": 0.44}]}], "not_searched": ["No further reaction was searched, since in the learned potential the precursor reacts freely with the face itself."], "note_on_the_rates": "The bound precursor hardly leaves at these temperatures, so its metal is taken up however slowly it then reacts.", "rates": {"celsius": [250, 400, 550], "gas_pressure_Pa": 10, "log10_collisions_with_a_site_per_second": [4.1, 4.1, 4.0], "the_whole_molecule": {"vibrations": "estimated", "entropy_of_adsorption_J_per_mol_K_at_400_C_and_1_bar": -195, "desorption": {"log10_prefactor_per_second_at_400_C": 18.1, "arrhenius_activation_energy_eV_at_400_C": {"r²SCAN+rVV10": 5.0, "rev-vdW-DF2": 4.51, "optB88-vdW": 4.48}, "log10_rate_constant_per_second": {"r²SCAN+rVV10": [-30.1, -19.3, -12.5], "rev-vdW-DF2": [-25.5, -15.7, -9.6], "optB88-vdW": [-25.1, -15.5, -9.4], "spread": [5.0, 3.8, 3.1]}}, "log10_share_of_sites_taken_if_it_did_not_react": {"r²SCAN+rVV10": [0.0, 0.0, 0.0], "rev-vdW-DF2": [0.0, 0.0, 0.0], "optB88-vdW": [0.0, 0.0, 0.0], "spread": [0.0, 0.0, 0.0]}}, "reactions": [{"equation": "MoCl₅ → MoCl₄* + Cl*", "note": "No barrier was found on the path to its product, so its rate is an upper limit.", "vibrations": "from the clean face and estimated", "log10_chance_that_a_colliding_molecule_reacts_before_it_leaves": {"r²SCAN+rVV10": [0.0, 0.0, 0.0], "rev-vdW-DF2": [0.0, 0.0, 0.0], "optB88-vdW": [0.0, 0.0, 0.0], "spread": [0.0, 0.0, 0.0]}, "log10_rate_per_site_per_second_if_it_were_the_only_reaction": {"r²SCAN+rVV10": [4.1, 4.1, 4.0], "rev-vdW-DF2": [4.1, 4.1, 4.0], "optB88-vdW": [4.1, 4.1, 4.0], "spread": [0.0, 0.0, 0.0]}}, {"equation": "MoCl₅ → its products* (Mo–Cl parted)", "note": "No barrier was found on the path to its product. By r²SCAN+rVV10 at 250 °C its product mostly falls back, so its rate rests on the assumed further step, and would be higher if that is quicker.", "vibrations": "estimated", "log10_rate_per_site_per_second_if_it_were_the_only_reaction": {"r²SCAN+rVV10": [-3.7, -2.9, -2.4], "rev-vdW-DF2": [-3.1, -2.4, -2.0], "optB88-vdW": [-3.9, -3.0, -2.5], "spread": [0.8, 0.6, 0.5]}}]}}, "run_times": ["annealing of the layer with the learned potential PET-MAD and D3(BJ), 2 runs (112 to 120 atoms): 295 to 356 s each on 16 vCPUs (AMD EPYC, Intel Xeon).", "search for the precursor's poses on the layer with the learned potential PET-MAD and D3(BJ), 2 runs (118 to 126 atoms): 444 to 468 s each on 16 vCPUs (AMD EPYC, Intel Xeon).", "search for the precursor's reaction in the layer with the learned potential PET-MAD and D3(BJ), 2 runs (118 to 126 atoms): 1,625 to 2,440 s each on 16 vCPUs (AMD EPYC).", "r²SCAN+rVV10 relaxation of a molecule in the DFT code, with the learned potential PET-MAD choosing the steps (6 atoms): 102 s on 8 vCPUs (AMD EPYC).", "r²SCAN+rVV10 single point of a molecule in the DFT code, with a search for lower electronic states (6 atoms): 49 s on 8 vCPUs (AMD EPYC).", "r²SCAN+rVV10 relaxation, with the learned potential PET-MAD choosing the steps, 8 runs (118 to 126 atoms): 419 to 2,234 s each on 32 vCPUs (AMD EPYC, Intel Xeon).", "anneals by molecular dynamics, and relaxations with a learned potential, and not DFT, 2 runs (118 to 126 atoms): 139 to 153 s each on one shared H100.", "r²SCAN+rVV10 single point, with a search for lower electronic states, 5 runs (118 to 126 atoms): 371 to 915 s each on 32 vCPUs (AMD EPYC, Intel Xeon).", "r²SCAN+rVV10 relaxation, with the learned potential PET-MAD choosing the steps, 3 runs (112 to 120 atoms): 62 to 542 s each on 16 vCPUs (AMD EPYC, Intel Xeon).", "r²SCAN+rVV10 single point, with a search for lower electronic states, 2 runs (112 to 120 atoms): 2,772 to 2,962 s each on 16 vCPUs (Intel Xeon).", "rev-vdW-DF2 single point, with a search for lower electronic states, 2 runs (112 to 120 atoms): 552 to 1,166 s each on 16 vCPUs (AMD EPYC, Intel Xeon).", "optB88-vdW single point, with a search for lower electronic states, 2 runs (112 to 120 atoms): 442 to 680 s each on 16 vCPUs (AMD EPYC).", "rev-vdW-DF2 single point of a molecule in the DFT code, with a search for lower electronic states (6 atoms): 35 s on 8 vCPUs (AMD EPYC).", "optB88-vdW single point of a molecule in the DFT code, with a search for lower electronic states (6 atoms): 52 s on 8 vCPUs (AMD EPYC).", "rev-vdW-DF2 single point, with a search for lower electronic states, 5 runs (118 to 126 atoms): 232 to 472 s each on 32 vCPUs (AMD EPYC, Intel Xeon).", "optB88-vdW single point, with a search for lower electronic states, 5 runs (118 to 126 atoms): 235 to 345 s each on 32 vCPUs (AMD EPYC, Intel Xeon)."]}